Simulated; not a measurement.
{"formula": "Zn2Ni11O13", "space_group": "Immm", "property": "relaxed structure and formation energy", "method": {"name": "r²SCAN+U (U = 2.4 eV on Ni)", "program": "dft", "known_error": "On oxides and halides with a U in our tests, it missed measured formation enthalpies by 0.03 eV per atom and volumes by 1% on average. Its competing phases and elements may have used any of our builds. Put on one zero, their energies agreed within 0.13 meV per atom in nine of ten, but about one magnetic run in fifty ended in another state."}, "notes": ["A learned potential took the relaxation's first steps, and DFT finished it. No distortion of lower symmetry was looked for, except any that an order of spins or orbitals brings, so the crystal may be unstable against one.", "The hull is built from a list of measured and predicted phases of these elements, in the same method. Most of those were relaxed by a learned potential and then loosely by DFT, which in a few left the potential's cell as it was.", "The energies of the metals with a U, and of O₂, F₂ and Cl₂, each have a shift that is fitted to measured formation enthalpies.", "A label such as Ni1 counts that element's sites, in the structure's order.", "The formation energy is relative to hcp Zn, Ni's fitted energy and O₂'s fitted energy.", "Its gap is called direct or indirect in the zone of the magnetic cell, which is twice as large as the crystal's primitive cell and folds its bands.", "In our tests on oxides of divalent Mn or Ni, the gap in r²SCAN with a U was mostly too narrow, by up to 1.8 eV.", "r²SCAN+U can choose the wrong magnetic order, or give one to a crystal that really has none."], "values": {"formation_energy_eV_per_atom": -1.289, "energy_above_hull_meV_per_atom": 18, "band_gap_eV": 3.11, "gap_is_direct": false, "least_direct_gap_eV": 3.16, "density_g_per_cm3": 6.81, "volume_Å3_per_atom": 9.24, "magnetic_order": "antiferromagnetic", "kind_of_order_is_decided_in_this_method": true, "net_moment_μB_per_formula_unit": 0.0, "dimensions_of_bonding": 3, "is_polar": false, "nearest_neighbours_Å": {"Ni–O": 2.09, "Zn–O": 2.1}, "neighbours": {"Zn": "6 O (2 at 2.10 and 4 at 2.12 Å) [ZnO₆ octahedron]", "Ni1, Ni2, Ni3, Ni4, Ni5 and Ni6": "6 O at 2.09 to 2.11 Å [NiO₆ octahedron]", "O1, O2, O5 and O7": "6 Ni at 2.09 to 2.10 Å", "O3 and O4": "4 Ni at 2.09 to 2.10 Å and 2 Zn at 2.12 Å", "O6": "2 Zn at 2.10 Å and 4 Ni at 2.11 Å"}, "shortest_distances_of_other_pairs_Å": {"Ni–Ni": 2.95, "Zn–Zn": 2.97, "Zn–Ni": 2.97}, "lowest_mixture_of_other_formulas": [{"formula": "NiO", "space_group": "Fm-3m", "share_of_atoms": 0.846, "formation_energy_eV_per_atom": -1.234, "structure_is_from": "the Materials Project"}, {"formula": "ZnO", "space_group": "P6_3mc", "share_of_atoms": 0.154, "formation_energy_eV_per_atom": -1.71, "structure_is_from": "the Materials Project"}], "energy_above_that_mixture_meV_per_atom": 18}, "structure": {"cell": {"a": 2.967, "b": 4.193, "c": 38.604}, "sites": [["Zn", "4i", 0, 0, 0.1537], ["Ni", "2a", 0, 0, 0], ["Ni", "4i", 0, 0, 0.0764], ["Ni", "4i", 0, 0, 0.231], ["Ni", "4i", 0, 0, 0.3076], ["Ni", "4i", 0, 0, 0.3851], ["Ni", "4i", 0, 0, 0.4617], ["O", "2d", 0.5, 0, 0.5], ["O", "4j", 0.5, 0, 0.0382], ["O", "4j", 0.5, 0, 0.1144], ["O", "4j", 0.5, 0, 0.193], ["O", "4j", 0.5, 0, 0.2694], ["O", "4j", 0.5, 0, 0.3463], ["O", "4j", 0.5, 0, 0.4234]], "relaxed_in": "r²SCAN+U (U = 2.4 eV on Ni)", "before_relaxation": {"source": "a calculated one from the Materials Project", "space_group": "Immm", "cell": {"a": 3, "b": 4.24, "c": 39.006}, "sites": [["Zn", "4i", 0, 0, 0.1539], ["Ni", "2a", 0, 0, 0], ["Ni", "4i", 0, 0, 0.0765], ["Ni", "4i", 0, 0, 0.2312], ["Ni", "4i", 0, 0, 0.3075], ["Ni", "4i", 0, 0, 0.3848], ["Ni", "4i", 0, 0, 0.4616], ["O", "2d", 0.5, 0, 0.5], ["O", "4j", 0.5, 0, 0.0382], ["O", "4j", 0.5, 0, 0.1144], ["O", "4j", 0.5, 0, 0.1933], ["O", "4j", 0.5, 0, 0.2694], ["O", "4j", 0.5, 0, 0.3462], ["O", "4j", 0.5, 0, 0.4231]]}}, "notes_on_the_results": {"notes": ["Through its 6 O, Zn shares edges with 2 Zn and 10 Ni, and corners with 2 Zn (Zn–O–Zn 180°) and 4 Ni. Through their 6 O, Ni1 and Ni6 each share edges with 12 Ni, and corners with 6 Ni (Ni–O–Ni 180°). Through their 6 O, Ni2 and Ni3 each share edges with 1 Zn and 11 Ni, and corners with 2 Zn and 4 Ni (Ni–O–Ni 179 to 180°). Through their 6 O, Ni4 and Ni5 each share edges with 4 Zn and 8 Ni, and corners with 6 Ni (Ni–O–Ni 179 to 180°).", "No other structure of this formula was found to lie lower.", "Occupations of the d shells' natural orbitals, out of 1 for each spin, with U = 2.4 eV on Ni: Ni1, majority 1.00 × 3, 0.99 × 2 and minority 1.00 × 3, 0.16 × 2; Ni2, majority 1.00 × 3, 0.99 × 2 and minority 1.00 × 3, 0.16, 0.15; Ni3, majority 1.00 × 3, 0.99 × 2 and minority 1.00 × 3, 0.16, 0.15; Ni4, majority 1.00 × 3, 0.99 × 2 and minority 1.00 × 3, 0.16 × 2. Other sites are left out."]}, "run_times": {"relaxation_and_ground_state": ["The learned potential PET-OMat, first guess at the structure, which DFT may not use (26 atoms): 11 s on 4 vCPUs (AMD EPYC).", "r²SCAN+U single point, 10 runs (spin-polarised): from 6 s to 19 s (both of those: 26 atoms, 49 k-points, light settings) on 16 vCPUs, summing to 2.2 min.", "r²SCAN+U single point, 46 runs (light settings): from 18 s (26 atoms, 49 k-points) to 2.4 min (52 atoms, 32 k-points, spin-polarised) on 4 vCPUs, summing to 36 min.", "r²SCAN+U single point, 3 runs (spin-polarised): from 3 s (52 atoms, 50 k-points, light settings) to 5 s (52 atoms, 120 k-points) on one H100 GPU, summing to 12 s.", "r²SCAN+U relaxation, 2 runs (spin-polarised, 5 steps): 15 s (26 atoms, 80 k-points) and 29 s (52 atoms, 20 k-points) on 16 vCPUs (AMD EPYC).", "r²SCAN+U single point with band energies, 2 runs (52 atoms, 120 k-points, spin-polarised): 93 s (bands at 37 k-points) and 2.0 min (bands at 70 k-points) on 16 vCPUs (AMD EPYC).", "Together these used 4.1 vCPU-hours and 12 s of an H100."]}}